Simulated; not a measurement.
{"material": "amorphous Ta₅₈Y₃₁Hf₁₁ oxide", "family": "amorphous high-κ oxides", "design": {"base": "Ta", "second": "Hf", "second_percent": 11, "third": "Y", "third_percent": 31, "fourth": null, "fourth_percent": 0, "nitrogen": 0}, "nominal_atomic_percent": {"Hf": 3.51, "O": 68.1, "Ta": 18.5, "Y": 9.89}, "method": "One cell of this glass, which learned potentials quenched from the melt and DFT then relaxed. One cell's values scatter about the glass's. Springs kept the hot anions from pairing. So fast a quench leaves more disorder than a real glass has, and the composition may really crystallise or unmix. VASP then calculated the cells in r²SCAN+rVV10 at one k-point, without spin. A cell counts as relaxed if no force is over 0.15 eV/Å. A learned potential proposes how the ions follow a strain or a field, and directions in which it slides are pinned. That can leave one cell's modulus a fifth too high. The moduli are Voigt's averages, an upper bound. Neighbours are counted within 1.32 times the cation's usual distance to its three nearest anions, and their means are over the cations. The mean bond length averages each kind of bond's median. The formation energy is from the elements' crystals and molecules, whose runs had their own cutoff and k-meshes, with no correction. The electrons' responses are plain r²SCAN's. The spectrum is of independent electrons on a finer mesh, with the empty bands raised by HSE06's shift. Tauc's line is fitted where α is 30,000 to 200,000 per cm, and no gap is given where it ends well below the cells' lowest transitions. The index is at 633 nm, from ε∞ in a finite field, with that spectrum's dispersion.", "check_against_measurements": {"summary": "Against measurements on dense films and bulk glasses of oxides and oxynitrides, this method's mean error, and its root-mean-square error in a change, were: density 1% low and 5% (45 cases); Young's modulus 18% low and 21% (29 cases); index 1% high and 3% (34 cases); dielectric constant κ 3% low and 37% (76 cases); Tauc gap 13% low and 23% (31 cases, and 1 with no value). Over amorphous materials of all sorts, they were 1% high and 2% for 50 bond lengths, and 1% high and 13% for 53 coordination numbers. No formation energy or thermal conductivity was compared.", "properties": {"density": {"bar": "met", "least_change_taken_as_resolved": "12%"}, "Young's modulus": {"bar": "missed, with an error in a change of 21% (23% among films), against a bar of 11% and 64% for predicting no change", "least_change_taken_as_resolved": "26%"}, "refractive index": {"bar": "missed, with an error in a change of 4.1% among films, against a bar of 3.5% and 19% for predicting no change", "least_change_taken_as_resolved": "7%"}, "dielectric constant κ": {"bar": "missed, with an error in a change of 37% (45% among films), against a bar of 15% and 90% for predicting no change", "least_change_taken_as_resolved": "57%"}, "Tauc gap": {"bar": "missed, with an error in a change of 23%, against a bar of 9% and 39% for predicting no change", "least_change_taken_as_resolved": "26%"}, "mean bond length": {"bar": "missed, with an error in a change of 2.7% among films, against a bar of 2% and 22% for predicting no change", "least_change_taken_as_resolved": "4%"}, "mean coordination number": {"bar": "missed, with an error in a change of 13% (15% among films), against a bar of 10% and 69% for predicting no change", "least_change_taken_as_resolved": "17%"}}}, "atoms_in_the_cell": {"Hf": 3, "O": 66, "Ta": 18, "Y": 10}, "density_g_per_cm3": 7.282, "youngs_modulus_gpa": 104.889, "mean_coordination": 6.194, "mean_bond_length_angstrom": 2.111, "formation_energy_ev_per_atom": -3.364, "bulk_modulus_gpa": 83.062, "shear_modulus_gpa": 40.669, "failures": [], "structure_from_the_learned_potential": {"cubic_cell_side_angstrom": 10.994, "positions_angstrom": {"Hf": [[8.165, 2.671, 5.586], [9.314, 9.821, 9.142], [9.607, 6.062, 4.797]], "O": [[10.724, 2.072, 9.526], [8.85, 1.911, 7.341], [7.517, 8.913, 9.68], [2.359, 5.397, 6.398], [2.214, 9.061, 4.853], [10.222, 5.919, 6.845], [2.124, 6.465, 3.66], [6.87, 3.76, 7.005], [10.473, 0.564, 1.495], [1.033, 0.129, 6.814], [9.701, 6.267, 2.785], [9.716, 6.325, 10.77], [8.087, 7.401, 5.347], [0.13, 4.666, 5.021], [4.817, 8.299, 10.03], [5.318, 9.471, 1.707], [9.776, 1.945, 4.329], [4.379, 2.273, 10.704], [0.301, 10.594, 9.223], [8.29, 4.647, 5.182], [9.475, 4.284, 8.784], [0.833, 5.813, 8.679], [4.28, 3.134, 8.011], [8.711, 2.938, 0.134], [9.008, 9.19, 2.461], [6.145, 9.505, 4.808], [10.896, 7.767, 4.939], [3.243, 10.323, 10.88], [5.078, 6.58, 7.904], [6.806, 2.458, 9.301], [6.378, 8.696, 7.192], [8.398, 10.673, 4.679], [6.491, 6.156, 10.36], [7.184, 2.659, 3.767], [6.627, 5.679, 3.139], [9.766, 9.063, 0.052], [7.592, 7.468, 1.312], [1.888, 3.198, 0.194], [2.596, 1.203, 9.092], [2.641, 8.501, 7.459], [2.577, 9.125, 2.325], [1.559, 1.245, 4.582], [1.668, 3.409, 8.386], [4.495, 6.808, 5.199], [2.424, 0.766, 2.051], [4.033, 4.741, 2.834], [5.032, 2.217, 2.579], [0.626, 3.159, 2.637], [0.376, 2.749, 6.6], [5.082, 0.452, 8.197], [5.945, 0.209, 10.862], [4.012, 10.909, 4.469], [8.589, 0.556, 9.786], [7.74, 0.519, 2.12], [0.306, 10.117, 3.554], [5.12, 4.298, 5.061], [0.367, 8.035, 1.797], [2.443, 3.608, 4.435], [4.537, 6.865, 1.333], [2.242, 8.03, 10.836], [10.393, 8.029, 8.551], [6.427, 1.465, 5.948], [6.172, 4.18, 1.239], [9.06, 9.733, 7.106], [3.568, 5.123, 9.966], [7.917, 6.578, 8.171]], "Ta": [[6.219, 6.103, 1.242], [0.779, 4.685, 7.085], [8.833, 2.454, 9.16], [4.364, 0.504, 9.94], [3.866, 8.626, 0.858], [3.069, 3.433, 9.686], [2.346, 10.834, 3.649], [9.571, 7.441, 1.293], [6.302, 7.527, 9.009], [7.699, 9.17, 5.859], [9.724, 6.235, 8.79], [9.51, 10.868, 3.053], [5.833, 3.913, 3.294], [5.85, 2.279, 7.643], [1.166, 8.054, 3.559], [0.511, 2.813, 4.496], [0.96, 1.328, 8.184], [3.381, 5.307, 4.631]], "Y": [[0.915, 9.839, 0.343], [2.909, 7.012, 9.006], [2.888, 2.931, 2.169], [6.107, 0.515, 3.866], [6.736, 2.135, 0.635], [6.443, 5.815, 6.209], [4.267, 8.89, 5.937], [10.748, 2.576, 0.74], [0.643, 9.015, 6.836], [7.317, 9.723, 0.808]]}}, "structure_relaxed_by_dft": {"cubic_cell_side_angstrom": 10.937, "positions_angstrom": {"Hf": [[8.146, 2.552, 5.533], [9.269, 9.821, 9.094], [9.543, 6.026, 4.779]], "O": [[10.641, 2.079, 9.453], [8.792, 1.771, 7.299], [7.498, 8.883, 9.621], [2.356, 5.353, 6.376], [2.194, 9.003, 4.859], [10.183, 5.97, 6.801], [2.119, 6.401, 3.643], [6.887, 3.672, 6.95], [10.423, 0.581, 1.472], [0.967, 0.12, 6.751], [9.661, 6.228, 2.772], [9.639, 6.294, 10.733], [8.021, 7.33, 5.349], [0.156, 4.674, 4.99], [4.821, 8.305, 10.027], [5.293, 9.528, 1.773], [9.766, 1.855, 4.231], [4.345, 2.26, 10.639], [0.304, 10.572, 9.19], [8.313, 4.539, 5.161], [9.452, 4.255, 8.634], [0.817, 5.795, 8.663], [4.237, 3.121, 7.912], [8.644, 3.008, 0.081], [8.974, 9.157, 2.474], [6.097, 9.371, 4.745], [10.821, 7.73, 4.902], [3.198, 10.304, 10.856], [5.04, 6.602, 7.841], [6.734, 2.421, 9.221], [6.351, 8.722, 7.189], [8.299, 10.654, 4.655], [6.423, 6.13, 10.323], [7.168, 2.595, 3.731], [6.64, 5.622, 3.163], [9.711, 9.042, 0.051], [7.542, 7.457, 1.322], [1.863, 3.172, 0.148], [2.587, 1.203, 9.003], [2.615, 8.473, 7.461], [2.583, 9.08, 2.356], [1.56, 1.243, 4.612], [1.624, 3.392, 8.318], [4.492, 6.756, 5.17], [2.375, 0.755, 2.055], [4.032, 4.703, 2.821], [5.009, 2.173, 2.538], [0.623, 3.172, 2.594], [0.298, 2.751, 6.54], [5.046, 0.413, 8.112], [5.911, 0.197, 10.78], [3.989, 10.849, 4.51], [8.52, 0.58, 9.811], [7.731, 0.547, 2.082], [0.315, 10.079, 3.534], [5.096, 4.228, 5.054], [0.385, 8.011, 1.776], [2.443, 3.549, 4.407], [4.531, 6.874, 1.394], [2.252, 8.001, 10.826], [10.342, 8.012, 8.553], [6.371, 1.398, 5.868], [6.151, 4.147, 1.243], [9.058, 9.66, 7.051], [3.569, 5.098, 9.91], [7.87, 6.534, 8.138]], "Ta": [[6.198, 6.074, 1.274], [0.736, 4.673, 7.035], [8.752, 2.469, 9.077], [4.326, 0.487, 9.868], [3.87, 8.622, 0.889], [3.058, 3.412, 9.592], [2.323, 10.774, 3.67], [9.521, 7.442, 1.315], [6.286, 7.499, 8.972], [7.646, 9.121, 5.827], [9.696, 6.228, 8.777], [9.475, 10.88, 3.053], [5.823, 3.855, 3.279], [5.79, 2.214, 7.546], [1.17, 7.996, 3.542], [0.546, 2.822, 4.453], [0.925, 1.323, 8.126], [3.382, 5.27, 4.629]], "Y": [[0.918, 9.835, 0.392], [2.88, 6.985, 8.99], [2.887, 2.911, 2.112], [6.041, 0.42, 3.769], [6.705, 2.116, 0.603], [6.434, 5.731, 6.202], [4.248, 8.839, 5.954], [10.674, 2.603, 0.709], [0.613, 8.948, 6.797], [7.303, 9.701, 0.792]]}}, "run_times": ["melt and quench on the learned potential PET-MAD-S 1.6 (with VASP's single points, to correct its pressure), 6 runs (97 to 101 atoms): 4,431 to 4,892 s each on 4 vCPUs (Intel Xeon).", "r²SCAN+rVV10 relaxation in VASP, 6 runs (97 to 101 atoms): 411 to 1,530 s each on 16 vCPUs (AMD EPYC, Intel Xeon).", "r²SCAN response to a field in VASP, 4 runs (97 to 101 atoms): 1,668 to 2,506 s each on 16 vCPUs (AMD EPYC).", "r²SCAN+rVV10 force constants in VASP, 4 runs (97 to 101 atoms): 524 to 927 s each on 16 vCPUs (AMD EPYC).", "r²SCAN+rVV10 elastic constants in VASP, 6 runs (97 to 101 atoms): 835 to 3,334 s each on 16 vCPUs (AMD EPYC, Intel Xeon).", "HSE06 levels in VASP, 4 runs (97 to 101 atoms): 295 to 432 s each on 16 vCPUs (AMD EPYC).", "r²SCAN optical spectrum in VASP, 4 runs (97 to 101 atoms): 516 to 1,090 s each on 16 vCPUs (AMD EPYC, Intel Xeon)."]}